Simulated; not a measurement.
{"formula": "Ba2PH", "space_group": "P2_1/c", "property": "refractive index and optical absorption", "method": {"name": "r²SCAN+rVV10 by independent particles, moved to HSE06's gap, without excitons, local fields, phonons or spin–orbit coupling", "program": "dft", "known_error": "In our tests on 54 crystals with direct gaps over 1.2 eV, it missed the refractive index measured below the gap by 3% on average, while Abbe numbers were about a quarter too high, and absorption near the edge was often only half the measured."}, "notes": ["The onsets share the error of HSE06's gap. In our tests on 150 semiconductors to which it gave 1 to 4 eV, HSE06 missed the measured gap by 0.3 eV on average, and was up to about 1 eV too narrow in ionic ones.", "Coordinates of k are in the reciprocal axes of the conventional cell.", "The remaining notes are on the crystal's structure and ground state.", "The gap in r²SCAN+rVV10 is typically 20 to 30% too narrow, by our tests."], "caution": "Some of these results are doubtful; see the notes after them.", "structure": {"cell": {"a": 7.656, "b": 8.421, "c": 7.456, "beta": 103.88}, "sites": [["Ba", "4e", 0.0743, 0.1223, 0.2667], ["Ba", "4e", 0.4182, 0.7379, 0.4804], ["P", "4e", 0.2986, 0.0591, 0.6903], ["H", "4e", 0.1411, 0.6578, 0.6334]], "relaxed_in": "r²SCAN+rVV10", "starting_structure": "a guess, made by putting other elements into another crystal's structure, and relaxing or resizing it with learned potentials"}, "values": {"refractive_index_at_long_wavelengths": 2.58, "electronic_permittivity": 6.65, "refractive_index_at_589_nm": 3.16, "refractive_index_at_589_nm_by_polarisation": {"at 30° from a": 3.0, "along b": 3.22, "at 44° from c": 3.27}, "birefringence_at_long_wavelengths": 0.08, "birefringence_at_589_nm": 0.268, "abbe_number": null, "onset_of_direct_absorption_at_1_per_μm_eV": 1.9, "onset_above_band_gap_eV": 0.1, "onset_of_direct_absorption_at_10_per_μm_eV": 2.31, "direct_absorption_at_589_nm_per_μm": 2.2, "efficiency_of_an_ideal_solar_cell_0.5_μm_thick_by_direct_absorption_percent": 23.7}, "ground_state": {"method": "r²SCAN+rVV10", "program": "dft", "energy_above_hull_meV_per_atom": 9, "magnetic_order": "none"}, "notes_on_the_results": {"notes": ["Every transition is moved up by 0.38 eV, which makes the least direct gap 1.79 eV, as in HSE06. That is also its band gap.", "The transition across r²SCAN+rVV10's least direct gap, at the zone-boundary point k = (0.5, 0, 0), is weak: its Kane energy 2|p|²/m is 0.59 eV, as a mean over polarisations. The first transition at that point whose mean Kane energy is 1 eV or more lies 0.50 eV higher.", "Some polarisation reaches 1 per μm at 1.81 eV, and at 2.20 eV all of them do, a spread of 0.39 eV. The first polarisation lies at 13° from a and the last along c, 62° apart.", "Up to 9 eV, the mean ε₂, smoothed by 0.1 eV, has a peak of 7.5 at 2.8 eV.", "Light of 589 nm lies above the direct gap, so the index there is the real part of a complex one, which we haven't tested and which can change fast with the wavelength. The mean index rises by 0.3716 from 656 to 486 nm, for an Abbe number of 5.8, which doesn't count, since the crystal absorbs at or near those wavelengths.", "Sunlight (AM1.5G) offers 19.9 mA/cm² above the band gap of 1.79 eV, of which a film 500 nm thick on a mirror, with no reflection at its front, absorbs 17.3. With only the radiative loss of a perfect absorber with that gap, a film's efficiency would be 23.7%."]}, "run_times": {"this_property": ["HSE06 single point with band energies (16 atoms, 40 k-points, bands at 7 k-points): 20 s on 32 vCPUs (Intel Xeon).", "r²SCAN+rVV10 single point with independent-particle optics (16 atoms, 36 k-points, 18-point k-mesh for the optics, 175 bands, k·p interpolation between the k-points): 63 s on 4 vCPUs (AMD EPYC).", "r²SCAN+rVV10 single point with independent-particle optics (16 atoms, 36 k-points, 1 k-point for the optics, 66 empty bands): 27 s on 4 vCPUs (AMD EPYC).", "Together these used 17 vCPU-minutes."]}}